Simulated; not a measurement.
{"formula": "MgHg3Te4", "space_group": "P-43m", "property": "point defect", "of": {"defect": "F on Te's site"}, "method": {"name": "HSE06 supercell at one k-point, with the atoms held where r²SCAN+rVV10 left them after a search in PBEsol, and corrected for its size", "program": "VASP 6.6.1, with our DFT code for the band gap and the permittivities, and pydefect 0.10.1 for the correction", "known_error": "Twenty donors' levels were 0.13 eV from measured ones on average, but the eight deeper than 0.1 eV were 0.3 off and the worst 1.2."}, "notes": ["Charges from +1 to −3 were calculated, in a supercell of 48 atoms whose images lie 11.3 Å apart. There, at one mean-value k-point, away from Γ, VASP relaxed 22 defect structures with PBEsol, and then, with r²SCAN+rVV10, the best at each charge that the defect held. A relaxation stops, often at its first step in the second functional, once it is predicted to gain under 4 meV more in the first or 8 meV in the second, and that gain is counted. One that runs out of steps may have up to 50 meV left. The size correction (after Kumagai and Oba) uses a static permittivity of 16.8, from our DFT code's perturbation theory with r²SCAN. That functional gives this crystal a direct gap of only 0.40 eV, so the permittivity is a rough one, from a coarse k-mesh that avoids the points of high symmetry.", "Only the nearest neighbours are listed, so longer bonds may be left out.", "A shallow level's depth isn't the hybrid's own, since the model takes its mass and permittivity from the study in r²SCAN.", "The remaining notes are on the crystal's structure and ground state.", "The ground state's two gaps alone don't show whether spin–orbit coupling has inverted the bands.", "With spin–orbit coupling a gap in r²SCAN+rVV10 is usually too narrow, unless the bands are inverted, so it needn't be nearer the real one than the gap without."], "caution": "Some of these results are doubtful; see the notes after them.", "values": {"host_band_gap_eV": 0.77, "stable_charges": [1, 0], "transition_levels": [{"charges": "+1/0", "above_valence_band_eV": 0.77, "below_conduction_band_eV": 0.0, "kind": "shallow donor"}]}, "structure": {"cell": {"a": 6.504}, "sites": [["Mg", "1a", 0, 0, 0], ["Hg", "3c", 0, 0.5, 0.5], ["Te", "4e", 0.2473, 0.2473, 0.2473]], "relaxed_in": "r²SCAN+rVV10", "starting_structure": "a calculated one, made by putting other elements into a structure from the Materials Project or the Crystallography Open Database and relaxing it with the learned potential PET-OMat"}, "ground_state": {"method": "r²SCAN+rVV10", "program": "our DFT code", "energy_above_hull_meV_per_atom": 13, "magnetic_order": "none"}, "notes_on_the_results": {"notes": ["VASP then ran HSE06 on three of the defect's structures and on the perfect cell, with the atoms held. Those are the states that were stable in r²SCAN or might become so, and the hybrid hasn't tested any other charge. The valence-band top is the perfect cell's highest level, moved by r²SCAN's step from its k-point to the true top, and the gap of 0.8 eV is HSE06's by our DFT code. These values leave out spin–orbit coupling, which narrows the ground state's gap by 0.24 eV.", "As the Fermi level rises through the gap, the defect's charge goes from +1 to 0. (+1/0) is shallow: no deeper state of its electron was found, and a hydrogen-like model with a calculated band mass of 0.07 free-electron masses binds it by under 0.01 eV. No negative state was found to be stable in the gap (though the crossing (+1/−1) lies only 0.32 eV inside the conduction band).", "Counting from the valence-band top, the study from r²SCAN+rVV10's energies, in the same gap, has (+1/0) shallow, under 0.01 eV from the conduction-band bottom by a hydrogen-like model.", "At a charge of +1, it has 1 Mg at 1.80 Å, where Te had 1 Mg at 2.79 Å and 3 Hg at 2.83 Å (of which 3 Hg are now 3.18 to 3.89 Å away), and lies 0.6 Å off the site.", "Another form of this crystal is 1 meV per atom lower, so this one may be unstable to a distortion that this supercell can't hold.", "The remaining notes are on the crystal's structure and ground state.", "In r²SCAN+rVV10, a gap as narrow as this crystal's is often half the real one, or less."]}, "run_times": {"this_property": ["Our DFT code, r²SCAN single point, 2 runs (8 atoms): 5 s (32 k-points) and 10 s (128 k-points) on 4 vCPUs (Intel Xeon 6975P-C).", "Our DFT code, r²SCAN single point with band energies, 3 runs (8 atoms, 5×5×5 k-mesh): from 7 s (bands at 4 k-points) to 26 s (bands at 36 k-points) on 4 vCPUs, summing to 45 s.", "Our DFT code, HSE06 single point with band energies (8 atoms, 54 k-points, bands at 1 k-point): 41 s on 16 vCPUs (AMD EPYC).", "Our DFT code, r²SCAN DFPT permittivity and Born charges with their ground state (8 atoms, 32 k-points): 5.0 min on 4 vCPUs (Intel Xeon 6975P-C).", "Our DFT code, r²SCAN DFPT Γ-point phonons with their ground state (8 atoms, 32 k-points): 13 min on 4 vCPUs (Intel Xeon 6975P-C).", "pydefect, finite-size charge corrections, 29 runs: 2 to 5 s each on 4 vCPUs (AMD EPYC), summing to 82 s.", "Its runs, timed or not, include those on the perfect crystal, and the semilocal search for the defect's structures."]}}